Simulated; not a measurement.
{"formula": "Na4FeH6", "space_group": "P4/mnc", "property": "band gap", "method": {"name": "HSE06, without phonons or spin–orbit coupling, but for the values that name the coupling", "program": "dft", "known_error": "In our tests on eight compounds of Cr, Fe, Co or Ni without moments, HSE06's gap was always wider than the measured one, by 0.5 to 2.3 eV, about as much as it lay above plain r²SCAN's."}, "notes": ["If this gap lies between the filled and the empty d levels of Fe, HSE06 may overstate it, since in pyrite it sets such levels over 1 eV farther apart than GW does (Zhang and Jiang, 2021, Front. Chem. 9, 747972).", "The remaining notes are on the crystal's structure and ground state.", "r²SCAN puts the magnetic metals Cr, Fe and Co too low in energy beside many of their compounds, so this crystal's energy above the hull may be too high."], "caution": "The crystal's structure or ground state is in some doubt; see the notes after the results.", "values": {"band_gap_eV": 3.33, "gap_type": "indirect, but nearly direct", "valence_top_at": "M", "conduction_bottom_at": "Γ", "least_direct_gap_eV": 3.35, "least_direct_gap_at": "Γ", "band_gap_with_spin_orbit_eV": 3.31}, "structure": {"cell": {"a": 6.403, "c": 6.613}, "sites": [["Na", "8g", 0.1943, 0.6943, 0.25], ["Fe", "2a", 0, 0, 0], ["H", "4e", 0, 0, 0.2471], ["H", "8h", 0.0556, 0.2516, 0]], "relaxed_in": "r²SCAN", "starting_structure": "a calculated one from the Alexandria database"}, "ground_state": {"method": "r²SCAN", "program": "dft", "energy_above_hull_meV_per_atom": 27, "band_gap_eV": 1.68, "magnetic_order": "none"}, "notes_on_the_results": {"notes": ["The gap with spin–orbit coupling is HSE06's, less the 0.02 eV that the coupling takes from the gap in r²SCAN on this structure.", "The remaining notes are on the crystal's structure and ground state.", "Another structure of this formula, one built by analogy with a form of Na₄RuH₆, in space group R-3c, lies 17 meV per atom below the crystal."]}, "run_times": {"this_property": ["HSE06 single point with band energies (22 atoms, 32 k-points, bands at 2 k-points): 11 s on 16 vCPUs (AMD EPYC).", "r²SCAN+SOC single point with band energies (22 atoms, 36 k-points, with a search for the band edges over many further k-points): 7 s on 16 vCPUs (Intel Xeon).", "Together these used 4.8 vCPU-minutes.", "Of these, the runs added for a study of the band edges with spin–orbit coupling (methods run: r²SCAN+SOC) used 1.9 vCPU-minutes.", "A calculation may also rest on runs that weren't added for it."]}}